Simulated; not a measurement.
{"what": "The least recoil energy that knocks CuBr off a surface, as in sputtering and in the ion step of plasma atomic layer etching", "surface": "bare Cu(111), then modified (added Br: 4 in the cell, or 6.1 per nm²)", "kick": "It's given to the group CuBr, led by its Cu, with ligands that it shared with its neighbours, along the outward normal. All its atoms get the same velocity, whereas a real collision usually hits one. Of a recoil of the Cu alone, only 44% would be the motion of the group as a whole, so its threshold could be quite different.", "series": "Other records change the material, its ending, the modifier, its coverage, the kicked atoms or the angle.", "method": "Born–Oppenheimer molecular dynamics in plane-wave PAW DFT, with r²SCAN in VASP, a cutoff of 400 eV and no dipole correction. It has a shifted 2×2 mesh, Gaussian smearing of 0.2 eV, whose free energy it follows, and the PAW files Br and Cu.", "search": "The kicked atoms are given one common velocity, and the rest start still, at 0 K. Velocity Verlet moves them on VASP's forces, with no thermostat and a time step that keeps each move under about 0.1 Å. As bonds stretch, the electrons are solved again from spin-polarised starts, and a lower state is taken. A trial near the threshold then goes back to about where that state became the lower. The energy that it still gains is added to the outward motion of the kicked atoms and their ligands. A trial ends once the leading atom has turned back, or has come clear, with whatever it carries, by 2.5 Å more than the covalent radii's sum and at least 4 Å, or by 0.8 Å less once it's over the whole slab and pulled by under 0.2 eV/Å. One that does neither in 1.6 ps or 700 steps, or that nears the slab's next image, counts as not leaving. One that is clear counts as leaving if it has energy to spare. That is its kinetic energy along the normal, less the binding that remains and the numerical drift of the total energy, of which a hot molecule, or one with atoms that weren't kicked, is charged only its rise's share. The binding comes from the slab and the fragment calculated apart, each neutral and as it stands. Kicks are tried until one that takes it off and one that doesn't lie within 6%. That assumes that a stronger kick never does less, which can fail where the atom runs into others or can take them with it. Where that seemed likely, a weaker kick was tried too.", "limits": "This is one site and one direction, and counts only the first flight. What leaves is taken to be neutral, and the electrons stay in their lowest state that was found. Their total spin is free to change, which a real flight may be too quick for, and would then cost more. There are no vibrations, which would spread the threshold, and no spin–orbit coupling, which would lower it for a heavy open-shell atom. It isn't the ion energy at which sputtering begins, since an ion passes on only part of its energy, and that has to be turned outwards.", "check_against_measurements": "Three thresholds in r²SCAN were checked against electron-beam damage. A threshold's largest part is the energy to free an atom, which was checked by 24 elements' cohesive energies, without zero-point or spin–orbit terms. In r²SCAN those are a mean of 0.36 eV (6%) off, and the differences between elements 0.51 eV (25%), of which 94% have the right sign. The three thresholds meet the marks that were set beforehand, but those differences miss theirs, of 20%, so a comparison between elemental solids is rough. Cu's own cohesive energy is 3.86 eV, 10.7% over the measured one (Kittel, 2005). Its bonds to other elements weren't checked.", "slab": "Cu₆₀Br₄, over 66 Å². The slab was cut from the bulk crystal, with 5 atomic layers. The lowest 2 are held at the bulk's places. The modified layer is the lowest, in r²SCAN+rVV10 in our DFT code, of those that learned potentials proposed after 10,729 trial structures. A plasma leaves a layer that is less ordered, and often thicker. Its lattice is r²SCAN+rVV10's, from our DFT code. Its free atoms were relaxed in r²SCAN in VASP, to a largest force of 0.04 eV/Å.", "threshold_in_r²SCAN": {"eV": 6.07, "between_eV": [5.907, 6.232], "found": "as the middle of those two kicks, to within 2.7%", "the_Cu_leaves_just_above_it_as": "CuBr", "ratio_to_the_frozen_removal_energy": 1.28}, "the_kicked_atoms": {"about": "In r²SCAN, before the kick. Bonds are judged by distance, up to 1.25 times the covalent radii's sum, but none is counted between a compound's cations, and only one for an H on a non-metal. Bader's charges scatter by about 0.1 e between like atoms.", "kicked_mass_Da": 143.4, "depth_of_the_Cu_under_the_highest_atom_Å": 2.03, "bonds_to_the_rest_Å": {"Cu–Cu": [2.49, 2.49, 2.51, 2.51, 2.52, 2.52, 2.52, 2.53, 2.53], "Br–Cu": [2.5, 2.5]}, "bonds_within_the_group_Å": {"Cu–Br": [2.5]}, "in_the_way": "Going straight, a kicked Cu would pass 2.90 Å from Br 33. They're 3.54 Å apart at rest, and their covalent radii sum to 2.52.", "Bader_charges_e": {"the_kicked_Cu": 0.12, "the_whole_group": -0.29, "mean_of_the_atoms_that_hold_it": {"Cu": 0.09}}}, "frozen_removal_energy": {"about": "The energy to take the kicked atoms far away with every atom frozen, theirs and the slab's, as single points on the r²SCAN structure. The slab and the free atoms are each neutral, and each the lowest that a few starting spins led to. The other methods start from r²SCAN's electronic states, and only rVV10 has long-range dispersion. Nothing relaxes, so it's more than a desorption energy.", "eV": {"r²SCAN": 4.74, "r²SCAN+rVV10": 5.24, "PBEsol": 4.97, "RPBE": 3.04}, "the_methods": "agree that it costs energy", "spread_eV": 2.2, "spread_%_of_r²SCAN's": 46.4, "moments_in_r²SCAN_μB": {"free CuBr": 0, "the slab that is left": 0.0}}, "trials_in_r²SCAN": [{"kick_eV": 5.598, "outcome": "the Cu turned back", "after_fs": 612, "steps_calculated": 117, "highest_rise_of_the_group's_centre_Å": 5.23, "gained_by_changes_of_spin_state_eV": 0.03, "drift_of_the_total_energy_%_of_the_kick": -0.9}, {"kick_eV": 5.907, "outcome": "the Cu turned back", "after_fs": 475, "steps_calculated": 96, "highest_rise_of_the_group's_centre_Å": 5.57, "drift_of_the_total_energy_%_of_the_kick": -1.3}, {"kick_eV": 6.232, "outcome": "CuBr leaves", "after_fs": 395, "steps_calculated": 85, "highest_rise_of_the_group's_centre_Å": 6.23, "kinetic_energy_along_the_normal_eV": 0.47, "binding_that_remains_eV": 0.1, "spare_eV": 0.52, "drift_of_the_total_energy_%_of_the_kick": -2.3}, {"kick_eV": 6.937, "outcome": "CuBr leaves", "after_fs": 308, "steps_calculated": 78, "highest_rise_of_the_group's_centre_Å": 6.23, "kinetic_energy_along_the_normal_eV": 1.68, "binding_that_remains_eV": 0.08, "spare_eV": 1.72, "drift_of_the_total_energy_%_of_the_kick": -1.6}], "the_slowest_flight_that_left": {"about": "In r²SCAN, after the kick of 6.232 eV. The rise, the kinetic energy and the pull are along the normal, for the centre of mass of the kicked atoms with any ligands that hung on them, less any that have broken away. Their moment is that within the PAW spheres, which hold only part of it.", "columns": ["fs", "rise_Å", "kinetic_energy_eV", "the_cell's_potential_energy_eV", "pull_back_eV_per_Å", "moment_μB"], "rows": [[20.69, 0.59, 5.54, 0.67, 1.64, 0.0], [36.86, 1.01, 4.9, 1.28, 1.49, 0.0], [59.95, 1.58, 4.01, 2.0, 1.51, 0.0], [81.25, 2.05, 3.33, 2.7, 1.31, 0.0], [106.4, 2.56, 2.74, 3.31, 1.0, 0.0], [131.56, 3.02, 2.31, 3.64, 0.85, 0.0], [160.56, 3.51, 1.95, 3.83, 0.62, 0.0], [195.42, 4.05, 1.65, 3.88, 0.59, 0.0], [228.86, 4.53, 1.4, 4.01, 0.59, 0.0], [269.75, 5.05, 1.04, 4.27, 0.84, 0.0], [311.6, 5.51, 0.72, 4.43, 0.56, 0.0], [371.39, 6.04, 0.5, 4.83, 0.13, 0.0]], "hardest_pull_eV_per_Å": 1.65, "at_a_rise_of_Å": 0.5, "as_CuBr_comes_clear": {"angle_from_the_normal_deg": 35, "kinetic_energy_of_its_sideways_motion_eV": 0.23, "kinetic_energy_of_its_rotation_and_vibration_eV": 0.04, "kinetic_energy_of_the_slab_eV": 0.56, "largest_move_of_an_atom_of_the_slab_Å": 2.35}}, "tests_of_the_method": {"The frozen removal energy in r²SCAN on a shifted 4×4 mesh": {"eV": 4.71, "difference_eV": -0.03, "difference_%": -0.6}}, "structure": {"about": "In Å, with atoms counted from 0.", "cell": [[8.721, 0.0, 0.0], [-4.36, 7.553, 0.0], [0.0, 0.0, 24.2]], "symbols": ["Cu", "Cu", "Cu", "Cu", "Cu", "Cu", "Cu", "Cu", "Cu", "Cu", "Cu", "Cu", "Cu", "Cu", "Cu", "Cu", "Cu", "Cu", "Cu", "Cu", "Cu", "Cu", "Cu", "Cu", "Cu", "Cu", "Cu", "Cu", "Cu", "Cu", "Cu", "Cu", "Cu", "Br", "Cu", "Cu", "Cu", "Cu", "Cu", "Cu", "Cu", "Cu", "Cu", "Cu", "Cu", "Cu", "Cu", "Cu", "Cu", "Cu", "Cu", "Cu", "Br", "Cu", "Cu", "Cu", "Cu", "Cu", "Cu", "Cu", "Cu", "Cu", "Br", "Br"], "positions": [[-1.454, 2.518, 2.0], [-1.454, 5.035, 2.0], [-3.634, 6.294, 2.0], [0.727, 1.259, 2.0], [0.727, 3.776, 2.0], [2.907, 0.0, 2.0], [2.907, 2.518, 2.0], [2.907, 5.035, 2.0], [0.727, 6.294, 2.0], [5.087, 1.259, 2.0], [5.087, 3.776, 2.0], [7.267, 0.0, 2.0], [-0.727, 1.259, 4.056], [-0.727, 3.776, 4.056], [-2.907, 5.035, 4.056], [1.454, 0.0, 4.056], [1.454, 2.518, 4.056], [-0.727, 6.294, 4.056], [3.634, 1.259, 4.056], [3.634, 3.776, 4.056], [1.454, 5.035, 4.056], [5.814, 0.0, 4.056], [5.814, 2.518, 4.056], [3.634, 6.294, 4.056], [0.0, -0.004, 6.114], [-0.005, 2.51, 6.099], [2.176, 1.257, 6.115], [-3.632, 6.291, 8.181], [0.723, 1.259, 8.181], [2.903, -0.006, 8.15], [-2.906, 5.036, 10.209], [1.445, -0.008, 10.205], [-0.73, 6.283, 10.205], [-1.455, 7.551, 12.239], [-2.18, 3.772, 6.114], [-2.185, 6.286, 6.099], [-0.004, 5.033, 6.114], [-5.812, 10.067, 8.181], [-1.457, 5.035, 8.181], [0.723, 3.77, 8.15], [-5.086, 8.813, 10.209], [-0.735, 3.768, 10.205], [-2.91, 10.059, 10.205], [4.36, -0.004, 6.114], [4.356, 2.51, 6.099], [6.537, 1.257, 6.114], [0.729, 6.291, 8.181], [5.083, 1.259, 8.181], [7.264, -0.006, 8.15], [1.454, 5.036, 10.209], [5.806, -0.008, 10.205], [3.631, 6.283, 10.205], [2.906, 7.552, 12.24], [2.18, 3.772, 6.114], [2.176, 6.286, 6.099], [4.356, 5.033, 6.114], [-1.452, 10.067, 8.181], [2.903, 5.035, 8.181], [5.084, 3.77, 8.15], [-0.726, 8.812, 10.209], [3.626, 3.768, 10.205], [1.451, 10.059, 10.205], [0.725, 11.327, 12.239], [-3.635, 11.327, 12.239]], "held_atoms": [0, 1, 2, 3, 4, 5, 6, 7, 8, 9, 10, 11, 12, 13, 14, 15, 16, 17, 18, 19, 20, 21, 22, 23], "kicked_atoms": [30, 62], "direction_of_the_kick": [0, 0, 1], "moves_of_over_0.2_Å_by_the_end_of_the_trial_at_6.232_eV": {"Cu 30": [0.46, 0.79, 6.31], "Cu 31": [0.0, -0.16, 0.3], "Cu 32": [-0.14, -0.08, 0.3], "Br 33": [-1.18, -2.04, 0.06], "Br 62": [0.56, 0.98, 6.17]}}, "run_times": ["r²SCAN relaxation in VASP (64 atoms): 894 s on 32 vCPUs (AMD EPYC).", "single point in VASP (r²SCAN), 6 runs (62 to 64 atoms): 565 to 1,036 s each on 32 vCPUs (AMD EPYC, Intel Xeon).", "single points of a free atom or molecule in VASP, in several spin states (r²SCAN), 3 runs (2 atoms): 100 to 140 s each on 16 vCPUs (AMD EPYC).", "a leg of a r²SCAN trajectory in VASP, 12 runs (64 atoms): 926 to 9,070 s each on 32 vCPUs (AMD EPYC, Intel Xeon).", "single points in VASP (r²SCAN, r²SCAN+rVV10, PBEsol, RPBE), 2 runs (62 to 64 atoms): 398 to 490 s each on 32 vCPUs (AMD EPYC).", "single points of a free atom or molecule in VASP, in several spin states (r²SCAN, r²SCAN+rVV10, PBEsol, RPBE) (2 atoms): 207 s on 16 vCPUs (AMD EPYC).", "r²SCAN single point in VASP, with Bader's charges by critic2 (64 atoms): 272 s on 32 vCPUs (AMD EPYC)."]}